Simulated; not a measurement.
{"formula": "Ba2BiInO6", "space_group": "Pn-3", "property": "effective masses", "method": {"name": "r²SCAN without spin–orbit coupling or phonons, as the bare bands' conductivity masses, averaged over each edge's carriers at 300 K", "program": "The DFT code and BoltzTraP2 26.3.1"}, "notes": ["The distance to the next band is the least at one k-point, among the states within 0.1 eV of the edge.", "The remaining notes are on the crystal's structure and ground state.", "The gap of an oxide of Zn, Cd, In or tetravalent Sn in r²SCAN is often half the real one."], "caution": "Some of these results are doubtful; see the notes after them.", "values": {"electron_mass_mₑ": 0.27, "electron_density_of_states_mass_mₑ": 0.27, "effective_density_of_conduction_states_at_300_K_per_cm3": 3.5e+18, "conduction_bottom_at": "Γ", "distance_to_the_next_conduction_band_eV": 3.07, "hole_mass_mₑ": 2.2, "hole_density_of_states_mass_mₑ": 4.9, "effective_density_of_valence_states_at_300_K_per_cm3": 2.7e+20, "valence_top_at": "Γ", "distance_to_the_next_valence_band_eV": 0.0}, "structure": {"origin_choice": 2, "cell": {"a": 8.465}, "sites": [["Ba", "2a", 0.25, 0.25, 0.25], ["Ba", "6d", 0.25, 0.75, 0.75], ["Bi", "4b", 0, 0, 0], ["In", "4c", 0.5, 0.5, 0.5], ["O", "24h", 0.0123, 0.513, 0.7469]], "relaxed_in": "r²SCAN", "starting_structure": "a calculated one from the Materials Project"}, "ground_state": {"method": "r²SCAN", "program": "dft", "energy_above_hull_meV_per_atom": 0, "magnetic_order": "none"}, "notes_on_the_results": {"notes": ["Three bands meet at the valence top, to within 5 meV.", "The gap of these bands, 0.46 eV, is well under HSE06's with spin–orbit coupling, 1.12, so a light band's mass is probably too light.", "The remaining notes are on the crystal's structure and ground state.", "The ground state's band edges weren't searched for again with spin–orbit coupling, so its gap with that may be too wide."], "on_the_method": {"known_error": "These bands' gap is far from HSE06's, which our tests don't cover, and a light band's mass can then be off by a factor of two or more."}}, "run_times": {"this_property": ["r²SCAN single point with band energies, 6 runs (40 atoms, 54 k-points): from 12 s (bands at 11 k-points) to 2.1 min (bands at 320 k-points) on 16 vCPUs (AMD EPYC), summing to 5.3 min.", "BoltzTraP2, band interpolation and Boltzmann transport (40 atoms, 18 bands, 227 irreducible k-points): 9 s on 4 vCPUs (AMD EPYC).", "Together these used 85 vCPU-minutes."]}}